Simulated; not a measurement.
{"formula": "KAu3Si2", "space_group": "C2/m", "property": "Mössbauer parameters", "of": {"nucleus": "197Au"}, "method": {"name": "r²SCAN", "program": "dft", "known_error": "Those of linear gold(I) were 11 to 38% too small, and those of square-planar gold(III) up to 1.9 mm/s off, most of all where the measured one is near zero."}, "notes": ["Spin–orbit coupling is left out, which can move the gradients at and beside Au. In our tests it moved some heavy elements' by next to nothing, and Bi's in Bi₂Se₃ by over half.", "The line was fitted to shifts from −1.47 to +2.45 mm/s, so one outside that range may be further off."], "values": {"sites": {"Au1": {"isomer_shift_mm_per_s": null, "quadrupole_splitting_mm_per_s": -7.58, "Vzz_1e21_V_per_m2": -71.4, "asymmetry": 0.02, "Vzz_axis": "towards a neighbouring Si"}, "Au2": {"isomer_shift_mm_per_s": null, "quadrupole_splitting_mm_per_s": 5.07, "Vzz_1e21_V_per_m2": 47.5, "asymmetry": 0.19, "Vzz_axis": "at 76° to its shortest bond (to Si)"}}}, "structure": {"cell": {"a": 12.52, "b": 4.68, "c": 4.852, "beta": 108.04}, "sites": [["K", "2a", 0, 0, 0], ["Au", "2d", 0, 0.5, 0.5], ["Au", "4i", 0.2459, 0, 0.8297], ["Si", "4i", 0.2972, 0, 0.3827]], "relaxed_in": "r²SCAN", "starting_structure": "a guess, made by putting other elements into another crystal's structure, and relaxing or resizing it with learned potentials"}, "ground_state": {"method": "r²SCAN", "program": "dft", "energy_above_hull_meV_per_atom": 5, "magnetic_order": "none"}, "notes_on_the_results": {"notes": ["The parameters are for atoms at rest. Velocities are for the γ ray of 77.3 keV. The splitting has the sign of eQVzz, for the ground level's tabulated quadrupole moment Q of +547 mb (Stone, IAEA, INDC(NDS)-0833, 2021). A site's number counts its element's sites in the structure's order.", "At Au1 the isomer shift comes out as +6.27 mm/s.", "At Au2 the isomer shift comes out as +3.90 mm/s.", "By Löwdin's projections in the DFT code, Au1's d orbitals hold 9.74 electrons, and dxy + dx²−y² − (dxz + dyz)/2 − dz² is +0.18, with z along the axis of Vzz; Au2's d orbitals hold 9.59 electrons, and dxy + dx²−y² − (dxz + dyz)/2 − dz² is −0.20, with z along the axis of Vzz. These counts move charge from anions to cations, so they compare only between sites with like neighbours, and to about 0.03 electron. A positive imbalance makes Vzz more positive, but uneven p orbitals, which aren't counted, often outweigh it.", "The isomer shift is against a source in Pt, from the density at the nucleus by a straight line that is fitted to the measured shifts of 12 sites. It misses those by nearly a fifth of their range, so the shift isn't given as a value.", "The remaining notes are on the crystal's structure and ground state.", "Spin–orbit coupling takes the ground state's density of states at the Fermi level from 0.11 to 0.09 per eV per atom."]}, "run_times": {"this_property": ["r²SCAN single point with electric field gradients (6 atoms, 3,087 k-points): 2.4 min on 4 vCPUs (Intel Xeon).", "r²SCAN single point with electric field gradients on a coarser k-mesh as a check (6 atoms, 1,620 k-points): 45 s on 4 vCPUs (Intel Xeon).", "r²SCAN single point (6 atoms, 750 k-points): 15 s on 4 vCPUs (AMD EPYC).", "Together these used 13 vCPU-minutes."]}}